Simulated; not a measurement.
{"formula": "Mg5PdAg2", "space_group": "Pbam", "property": "Bader charges", "method": {"name": "r²SCAN, with Bader's analysis of the density", "program": "our DFT code", "known_error": "In our tests on over 100 crystals, our DFT code's and VASP's mean charges of an element differed by 0.01 e in the median, and by about 0.3 e at most, in perchlorates, where our DFT code's match a calculation with all the electrons."}, "notes": ["Sites are numbered by element in the order of the structure's list, and are given only where an element's atoms differ by 0.05 e or more.", "A Bader charge is not an oxidation state: in a salt it's usually smaller, and in an alloy it also counts how the atoms share the space.", "Our own script averages the atoms' charges, and gives any maximum of the density on a bond between two like atoms of a non-metal or metalloid to those atoms.", "Electrons between the atoms, as in an electride, count as an atom's unless the density has a maximum there."], "values": {"mean_charges_e": {"Mg": 1.47, "Pd": -2.83, "Ag": -2.26}, "charges_of_unlike_sites_e": {"Mg1": 1.51, "Mg2": 1.41, "Mg3": 1.51}, "mean_basin_volumes_Å3": {"Mg": 7.0, "Pd": 38.1, "Ag": 36.8}}, "structure": {"cell": {"a": 5.762, "b": 11.205, "c": 4.547}, "sites": [["Mg", "2a", 0, 0, 0], ["Mg", "4g", 0.1151, 0.2679, 0], ["Mg", "4h", 0.1652, 0.6082, 0.5], ["Pd", "2c", 0, 0.5, 0], ["Ag", "4h", 0.1574, 0.8683, 0.5]], "relaxed_in": "r²SCAN", "starting_structure": "a calculated one from the Alexandria database"}, "ground_state": {"method": "r²SCAN", "program": "our DFT code", "energy_above_hull_meV_per_atom": 26, "magnetic_order": "none"}, "run_times": {"this_property": ["Our DFT code, r²SCAN single point with Bader charges (16 atoms, 288 k-points): 27 s on 16 vCPUs (AMD EPYC)."]}}